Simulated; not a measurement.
{"what": "Modifying a surface, as before an etch: OH replaced by Br, on hydroxylated rutile SnO₂(110), with 4.7 terminal OH and 4.7 bridging OH per nm²", "coverage": "6 exchanges in the cell, which is 4.7 per nm², or 1 for each (1×1) cell of the unreconstructed face", "series": "The coverage changes, through 1, 3, 6, 9 and 12 in the cell.", "method": "Plane-wave PAW DFT in our DFT code, with a smooth cutoff centred on 570 eV, a Γ-centred 2×2 mesh, a dipole correction, and Gaussian smearing of 0.02 eV, extrapolated to zero. Slabs and gases were relaxed in r²SCAN+rVV10. RPBE, rev-vdW-DF2 and HSE06 are single points on the r²SCAN+rVV10 structures and lattice, and of those only rev-vdW-DF2 has dispersion. The cell keeps the untreated lattice, so a modified layer can be strained. Energies have no zero-point, thermal or spin–orbit terms, and none is a barrier. Each slab's energy had a search for lower electronic states, spin-polarised ones included (a lighter one in HSE06). Each gas is the lowest of a few shapes, in each functional's own lowest spin, which needn't be the measured ground state.", "starting_surface": "Sn₄₈H₂₄O₁₀₈, over 128.8 Å². The slab was cut from the bulk crystal, with 4 trilayers, of which the lowest 2 are held. Water was split on it, at places that were sought with the learned potential PET-MAD and ranked in r²SCAN+rVV10. Its back has the same ending, which is held too. Binding on this face changes with the number of layers. On the bare slab, split water is bound about 0.1 eV (6%) more weakly than with five or six.", "search": "Basin hopping with short anneals, on the learned potentials PET-MAD-XS and PET-MAD-S (1.6), which have no spin, tried 11,240 structures, with the added atoms on the surface, in its bonds and beneath it. The lowest structures from other starting surfaces and with other added elements were also tried here, first on a learned potential. The surface's own atoms could move, but none was added or lost beyond the exchange, which fixes only the net composition. A structure didn't count if a molecule had come off (but for a hydride that hydrogen bonds hold), if two like added atoms had bonded, if one lay among the held atoms, or if it stood over 6 Å above the starting top. DFT calculated 14 of them and relaxed 14, with PET-MAD-S choosing the optimiser's steps. 2 others went uncalculated, for want of time. The lowest in this cell needn't be the real surface's form, nor one that it can reach.", "known_errors": "This surface's values haven't been checked against measurements. On elemental metals, r²SCAN+rVV10 overbound 14 measured adatoms by a mean 12% of their bonds (0.41 eV), and RPBE erred by 5%. Against nine measured enthalpies of reactions among main-group gases, the bare electronic energies were off by a mean 2% (0.16 eV) in r²SCAN+rVV10, 8% in RPBE, 5% in rev-vdW-DF2 and 2% in HSE06. Against four of tungsten's fluorides, which also lack spin–orbit coupling, r²SCAN+rVV10 overbound by a mean 7% (0.9 eV). Removal energies haven't been checked against measurements, and aren't etch rates. They can jump by several eV between coverages, with how well the hole heals. Of about 1,600 whose remaining atoms another calculation also reached, a fifth were over 10% lower with the rest in its lowest known form. RPBE's removal energies can be far below the others'. In one test each on Si, TiN and HfO₂, relaxing the slabs in RPBE at its own volume raised them by 1, 5 and 19% (up to 0.65 eV), which closed under a fifth of that difference. A second search, twice as hard and from another seed, ended over 0.05 eV a cell above or below the first in 3 of 78 plain overlayers, and in 33 of 76 rebuilt layers. Those 33 differed by a median 3% of the mean reaction energy (0.04 eV), and four by over 10%. On the same structures and one k-point, VASP differed from our DFT code by a mean 0.7% in both 173 reaction energies (0.01 eV) and 100 removal energies (0.03 eV).", "doubts": ["Some of these results are doubtful; see the notes after them."], "lowest_structure_in_r²SCAN+rVV10": "The added atoms lie on the surface, and break none of its back bonds.", "reaction_energies_eV (negative is downhill)": [{"reaction": "OH(surface) + HBr(g) → Br(surface) + H₂O(g)", "mean_from_the_starting_surface": {"r²SCAN+rVV10": -0.28, "RPBE": -0.15, "rev-vdW-DF2": -0.27, "HSE06": -0.27}, "methods_on_its_sign": "they agree", "mean_from_3_to_6_in_the_cell": {"r²SCAN+rVV10": -0.12, "RPBE": 0.02, "rev-vdW-DF2": -0.13, "HSE06": -0.12}}, {"reaction": "OH(surface) + 1/2 Br₂(g) → Br(surface) + 1/2 O₂(g) + 1/2 H₂(g)", "mean_from_the_starting_surface": {"r²SCAN+rVV10": 1.68, "RPBE": 1.74, "rev-vdW-DF2": 1.71, "HSE06": 1.8}, "methods_on_its_sign": "they agree"}], "taking_off_an_atom": {"about": "The energy to take one atom of the surface into the gas, alone or with ligands from within 5 Å. PET-MAD-S ranked up to 12 unlike atoms that have enough within that reach, mostly with only their own and the nearest others, and DFT relaxed what the easiest of those left behind. That had no further search, so each value is an upper bound on its reaction's energy in this cell. A lone atom was taken from a modified site. Bonds and moves are net changes, since a like atom can drop into the hole. Only these products were tried.", "from_this_surface": [{"leaves_as": "SnBr₄(g)", "its_unpaired_electrons_in_r²SCAN+rVV10": 0, "energy_eV": {"r²SCAN+rVV10": 6.22, "RPBE": 1.61, "rev-vdW-DF2": 4.97, "HSE06": 4.36}, "methods_on_the_sign": "they agree", "bonds_cut": {"Sn–O": 6, "Sn–Br": 4}, "its_ligands": "It had none of its 4 ligands, and took 4 from other atoms.", "atoms_tried": 2, "largest_move_of_the_rest_Å": 0.82}]}, "the_modified_layer": {"about": "All in r²SCAN+rVV10, as means over each group. For the surface's own atoms, two numbers are the values before and after the modification. Bonds are judged by distance. A back bond joins two of the starting surface's atoms, other than H and terminal groups, and counts as broken once it's 25% longer or another atom has gone into it. ICOHP (more negative for a stronger covalent bond, and not a bond energy) and the bond order ICOBI come from our DFT code's own, still provisional projection, and compare only between bonds of the same elements. Bader's charges are left out where their basins are in doubt. Löwdin's depend on the projection, and show only trends.", "added_atoms": [{"atoms": "6 Br, bonded to 1 Sn", "height_over_those_Å": 2.52, "Bader_charge_e": -0.52, "Löwdin_charge_e": -0.27, "Br–Sn": {"length_Å": 2.553, "ICOHP_eV": -4.61, "ICOBI": 0.69}}], "lowest_and_highest_added_atom_over_the_starting_top_Å": [0.16, 0.16], "mean_distance_to_the_nearest_like_added_atom_Å": {"Br": 3.29}, "the_surface's_atoms": [{"atoms": "6 Sn, bonded to 1 Br of the added atoms", "rise_Å": 0.03, "Bader_charge_e": [2.6, 2.47], "change_of_Löwdin_charge_e": -0.15, "back_bonds_an_atom": {"before": 5.0, "kept": 5.0}, "kept_back_bonds": {"to": "O", "length_Å": [2.078, 2.076], "ICOHP_eV": [-4.54, -4.45], "ICOBI": [0.476, 0.472]}}], "broken_back_bonds_in_the_cell": 0}, "levels_eV": {"about": "The edges are the highest filled and lowest empty levels on the mesh, from the vacuum over the top face. The whole slab's are often states of its untreated back, so the upper half's take only levels with a third or more of their weight above about the starting slab's middle, and can jump by 1 eV or more as a level crosses that share. They are a thin slab's, which may be surface states, and aren't the bulk's ionisation energy or electron affinity.", "edges": {"r²SCAN+rVV10": {"before": {"whole_slab": [-7.49, -5.21], "upper_half": [-7.49, -5.21]}, "after": "little or no gap, with the Fermi level at -5.86"}, "HSE06": {"before": {"whole_slab": [-8.39, -5.0], "upper_half": [-8.39, -5.0]}, "after": {"whole_slab": [-6.39, -5.6], "upper_half": [-6.39, -5.6]}}}, "rise_of_the_vacuum_level_over_the_held_atoms'_potential": {"r²SCAN+rVV10": 0.64, "RPBE": 0.25, "rev-vdW-DF2": 0.03, "HSE06": 0.62}}, "other_structures": {"others_that_r²SCAN+rVV10_relaxed_to_within_0.01_to_0.2_eV_a_cell": 5, "some_with_other_sites_or_bonds (which needn't be the next lowest)": [{"r²SCAN+rVV10_energy_above_this_one_eV_a_cell": 0.11, "added_atoms": "5 Br bonded to 1 Sn; 1 Br bonded to 2 Sn. Broken bonds of the surface's own: 0."}]}, "structure": {"about": "Relaxed in r²SCAN+rVV10, in Cartesian Å, and without its 126 deepest atoms.", "cell": [[11.709, 0.0, 0.0], [4.018, 10.997, 0.0], [0.0, 0.0, 34.0]], "added": ["Br 8.86 9.66 17.06", "Br 12.70 4.16 17.06", "Br 5.74 8.62 17.06", "Br 9.58 3.12 17.06", "Br 6.88 1.24 17.06", "Br 3.04 6.74 17.06"], "others": ["H 10.06 7.93 16.39", "H 2.20 2.43 16.39", "H 8.30 4.88 16.39", "H 13.53 8.54 16.39", "H 4.46 10.38 16.39", "H 5.67 3.04 16.39", "O 7.86 5.52 15.78", "O 11.70 0.02 15.78", "O 13.09 9.17 15.78", "O 5.23 3.68 15.78", "O 10.50 7.30 15.77", "O 2.64 1.80 15.77", "Sn 8.58 10.06 14.55", "Sn 12.42 4.56 14.55", "Sn 5.92 8.28 14.54", "Sn 9.77 2.78 14.54", "Sn 7.14 0.95 14.54", "Sn 3.30 6.44 14.54", "O 9.21 0.78 14.54", "O 5.37 6.28 14.54", "O 7.97 8.07 14.44", "O 10.65 9.94 14.44", "O 11.82 2.57 14.44", "O 2.79 4.44 14.44", "Sn 14.40 10.11 14.43", "Sn 6.53 4.61 14.43", "O 6.52 10.27 14.42", "O 10.37 4.77 14.42", "O 12.93 6.56 14.42", "O 5.06 1.06 14.42", "Sn 9.17 6.42 14.41", "Sn 11.79 8.25 14.41", "Sn 1.31 0.92 14.41", "Sn 3.93 2.75 14.41", "O 7.70 2.94 14.37", "O 3.86 8.44 14.37", "O 13.08 9.20 13.15", "O 11.68 0.03 13.15", "O 5.22 3.71 13.15", "O 7.83 5.53 13.15", "O 10.46 7.37 13.14", "O 2.59 1.87 13.14"]}, "notes_on_the_results": {"doubts": ["It has little or no gap in r²SCAN+rVV10, and the mesh was chosen for a slab with one."]}, "run_times": ["r²SCAN+rVV10 relaxation of the starting surface in our DFT code, with other functionals' single points (180 atoms): 3,320 s on 16 vCPUs (Intel Xeon).", "r²SCAN+rVV10 relaxations of a gas in our DFT code, with other functionals' single points, 6 runs (2 to 5 atoms): 29 to 800 s each on 8 vCPUs (AMD EPYC).", "r²SCAN+rVV10 relaxations with the treatment undone, in our DFT code (180 atoms): 460 s on 16 vCPUs (Intel Xeon).", "HSE06 single points in our DFT code, from r²SCAN+rVV10's states (180 atoms): 2,795 s on 32 vCPUs (AMD EPYC 9755).", "basin hopping on the learned potentials PET-MAD-XS and PET-MAD-S (1.6), 2 runs (174 atoms): 3,447 to 3,588 s each on 16 vCPUs (AMD EPYC).", "r²SCAN+rVV10 relaxations of a coverage's candidates in our DFT code, with other functionals' single points (174 atoms): 21,373 s on 16 vCPUs (Intel Xeon).", "relaxations with a learned potential, and not DFT (174 atoms): 3 s on one shared H100.", "r²SCAN+rVV10 relaxations of the surfaces that products leave behind, in our DFT code, with other functionals' single points (169 atoms): 2,138 s on 16 vCPUs (Intel Xeon).", "HSE06 single points in our DFT code, from r²SCAN+rVV10's states (174 atoms): 109 s on one H100."]}